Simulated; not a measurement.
{"formula": "PdSe2", "space_group": "Pbca", "property": "the optical frequencies, with the atoms that move in each", "method": {"name": "lattice dynamics at Γ, starting from the crystal as relaxed in rVV10", "program": "VASP 6.6.1", "run_in": "rVV10", "as_run": ["VASP calculated the vibrations at Γ from displacements in rVV10, for the relaxed crystal."], "in_general": "The harmonic frequencies at the zone centre of the primitive cell are calculated in the ground state's own method and magnetic order, for a metal or an insulator. They leave out the longitudinal shift, anharmonicity and the rest of the zone, so they can't show that a crystal is stable. Against 15 or more crystals' measurements, r²SCAN's and HSE06's highest frequency was typically 2 or 3% off, more if soft. Our DFT code gives the force constants, or VASP the forces on displaced atoms, from which our own scripts take them. The scripts impose the crystal's symmetry and the acoustic sum rule, and find the modes."}, "notes": ["VASP calculated the vibrations at Γ from displacements in rVV10, for the relaxed crystal."], "values": {"lowest_optical_vibration_at_Γ_in_cm⁻¹": 32, "highest_vibration_at_Γ_without_the_longitudinal_shift_in_cm⁻¹": 235}, "structure": {"cell": {"a": 5.979, "b": 6.071, "c": 7.403}, "sites": [["Pd", "4a", 0, 0, 0], ["Se", "8c", 0.1122, 0.1177, 0.4008]], "relaxed_in": "rVV10", "starting_structure": "a measured one from the Crystallography Open Database"}, "notes_on_the_results": {"notes": ["Optical vibrations at Γ in cm⁻¹, each with the element that has the largest share of its kinetic energy: 32 (56% Se), 42 (56% Se), 55 (85% Pd), 65 (94% Pd), 65 (93% Pd), 90 (96% Se), 91 (96% Se), 102 (69% Pd), 103 (67% Se), 111 (67% Se), 113 (75% Se), 113 (53% Se), 118 (52% Pd), 122 (100% Se), 123 (100% Se), 126 (100% Se), 137 (100% Se), 172 (100% Se), 173 (100% Se), 183 (59% Pd), 184 (59% Pd), 192 (100% Se), 192 (60% Pd), 193 (60% Pd), 196 (100% Se), 210 (57% Pd), 215 (54% Pd), 216 (51% Pd), 218 (52% Pd), 219 (100% Se), 223 (100% Se), 235 (100% Se), 235 (100% Se).", "Each element's frequency in cm⁻¹, if one of its atoms moved in every primitive cell, all in step, with the other atoms held, as a root mean square over sites and directions: Pd 137 and Se 159. The root mean square of all the frequencies at Γ, with the three acoustic ones as zero, is 152 cm⁻¹."]}, "run_times": {"this_calculation": ["VASP, rVV10 forces in one displaced cell for Γ phonons, 9 runs (12 atoms, 336 k-points): 6.6 to 11 min each on 16 vCPUs, summing to 77 min."]}}